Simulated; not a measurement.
{"material": "amorphous Si₈₄Mg₁₀P₆ oxide", "nominal_atomic_percent": {"Mg": 3.41, "O": 65.87, "P": 2.05, "Si": 28.67}, "how_its_cells_were_made": "The learned potential PET-MAD-S 1.6 cooled 6 melts of about 100 atoms (starting temperature 4100 to 4500 K) at 90 to 99 K/ps, with its pressure corrected to DFT's, to 45% of their starting temperature, and then to 300 K in a few ps. VASP, in r²SCAN+rVV10 without spin, then relaxed each glass's atoms and volume at 0 K. Springs kept the hot anions from pairing. So fast a quench leaves more disorder than a real glass has, and the composition may really crystallise or unmix.", "cell": "Number 2 of 6. One cell's values scatter about the glass's.", "atoms_in_the_cell": {"Mg": 4, "O": 65, "P": 2, "Si": 28}, "structure": {"method": "A learned potential's quench, last relaxed in r²SCAN+rVV10 by our DFT code.", "cubic_cell_side_angstrom": 11.235, "positions_angstrom": {"Mg": [[3.8, 3.32, 6.89], [4.98, 2.1, 3.57], [1.05, 7.29, 6.78], [4.1, 4.48, 0.94]], "O": [[4.26, 6.6, 4.05], [2.25, 10.02, 1.04], [3.5, 9.48, 8.07], [1.31, 5.86, 9.48], [6.63, 0.03, 1.39], [8.77, 8.95, 3.87], [4.34, 8.7, 5.37], [7.74, 4.75, 1.87], [2.35, 5.05, 0.61], [9.4, 9.46, 6.45], [9.14, 1.29, 4.8], [4.6, 2.04, 5.55], [10.9, 3.25, 5.7], [9.99, 10.22, 8.91], [0.52, 8.44, 2.17], [3.99, 8.07, 10.19], [6.95, 8.8, 5.74], [5.58, 7.67, 8.16], [6.38, 6.1, 5.48], [9.53, 7.06, 2.19], [8.61, 3.47, 9.03], [4.08, 0.75, 7.83], [0.17, 10.92, 11.07], [7.27, 5.96, 9.32], [8.86, 7.02, 5.53], [10.24, 1.54, 9.78], [3.05, 8.59, 3.02], [2.52, 0.02, 9.88], [7.25, 2.41, 3.31], [2.03, 2.69, 6.71], [8.29, 5.07, 7.09], [3.49, 4.4, 8.52], [5.51, 10.91, 5.88], [8.32, 4.64, 4.49], [5.77, 4.87, 3.42], [4.36, 4.64, 5.56], [5.01, 10.46, 9.94], [2.04, 1.35, 0.88], [9.64, 1.61, 7.27], [8.25, 9.17, 1.38], [1.99, 1.69, 3.65], [3.74, 3.03, 2.19], [1.92, 7.55, 5.16], [2.95, 6.97, 7.9], [11.17, 3.47, 8.27], [11.01, 7.12, 11.21], [9.51, 2.95, 2.78], [8.28, 8.21, 8.44], [8.74, 11.11, 11.0], [8.98, 0.32, 2.36], [6.01, 9.72, 3.51], [1.27, 10.47, 3.54], [1.07, 3.4, 2.01], [6.57, 8.34, 10.47], [0.31, 0.68, 5.49], [1.33, 5.22, 7.01], [9.84, 5.73, 9.27], [10.95, 7.95, 7.93], [2.86, 11.23, 5.54], [11.2, 4.55, 0.04], [4.43, 0.42, 2.75], [4.96, 9.37, 1.14], [7.03, 7.16, 2.7], [5.45, 5.76, 0.93], [0.51, 5.79, 2.14]], "P": [[5.14, 5.54, 4.7], [1.03, 4.67, 1.18]], "Si": [[7.98, 5.69, 5.66], [8.36, 8.1, 2.56], [3.27, 7.89, 4.47], [2.37, 5.47, 8.32], [3.77, 10.84, 8.94], [9.71, 8.92, 7.98], [10.34, 1.71, 5.81], [8.14, 10.77, 1.2], [4.22, 0.61, 6.18], [1.62, 0.42, 4.59], [1.74, 11.21, 0.08], [5.69, 9.53, 5.09], [8.18, 3.84, 3.11], [0.79, 3.62, 6.86], [8.51, 8.61, 5.42], [10.11, 11.22, 10.16], [2.31, 2.26, 2.19], [1.79, 9.4, 2.46], [4.03, 8.01, 8.55], [9.89, 2.53, 8.58], [8.74, 1.58, 3.29], [6.95, 7.56, 9.09], [11.13, 5.85, 10.2], [6.48, 5.76, 2.1], [5.4, 10.53, 2.21], [8.48, 5.07, 8.71], [11.01, 7.17, 1.6], [5.14, 9.07, 10.82]]}}, "density": {"method": "The volume that VASP's r²SCAN+rVV10 gave after the learned potential's quench.", "known_error": "It was 4% from the measured density (root mean square) in 45 oxide glasses and dense films.", "g_per_cm3": 2.32}, "thermal_conductivity": {"method": "Calculated by the harmonic theory of Allen and Feldman, in r²SCAN+rVV10 without spin, by our plane-wave PAW DFT code. That relaxed the cell's atoms again at its volume, to 0.003 eV/Å, and found its force constants by perturbation theory, at 500 eV and Γ. They were interpolated to 4×4×4 wavevectors, with the long-ranged forces of the Born charges. A mode's diffusivity sums its couplings to the others by the heat flux, and we gave that sum's delta function a Gaussian's standard deviation of 1.5 meV, which is four spacings of the lower half of the modes. The modes have Bose–Einstein statistics, and the structure is frozen at every temperature. Anharmonicity, the long free paths of sound waves, any electrons' heat and a film's interfaces are left out.", "known_error": "It usually reads low, and it failed its check on films. For about 55 bulk oxide glasses at room temperature, it gave a median 0.8 of the measured value, and 0.65 to 1.1 for eight in ten. About a quarter of those were measured as diffusivities, which we multiplied by our own heat capacities. For 19 oxide and nitride films the median was 0.8 too, but that range was 0.5 to 1.6, and it predicted the changes between one laboratory's films no better than assuming none. In–Zn and In–Ga–Zn oxides read 0.45 to 0.75, and no oxide of Hf or Zr could be checked. Other temperatures are nearly unchecked, and the cold values can be much lower still, as Si₃N₄'s was at 100 K.", "at_300_k_w_per_m_k": 0.897, "along_x_y_and_z_at_300_k_w_per_m_k": [0.822, 0.986, 0.884], "by_temperature_w_per_m_k": {"100 K": 0.441, "150 K": 0.617, "200 K": 0.74, "250 K": 0.83, "300 K": 0.897, "400 K": 0.99, "500 K": 1.05, "600 K": 1.08}}, "dielectric_response": {"method": "Perturbation theory in r²SCAN+rVV10 by our DFT code, on a shifted 2×2×2 mesh, with the ions' part from the harmonic modes at Γ. One soft mode can dominate that part in a cell.", "known_error": "These weren't themselves checked against measurements. In 356 oxide cells both constants were a median 2% above those of a method in VASP, whose static constant erred by about 25% against measured oxides. That one was 1.6 to 1.8 times too high for five of nine films with much La or Zr, and only 0.4 to 0.6 of the four highest measured constants, those of Nb₂O₅, SrTa₂O₆, LaLuO₃ and a bismuth borate.", "electronic_dielectric_constant": 2.22, "static_dielectric_constant": 4.42, "mean_born_charges_e": {"Mg": 1.99, "O": -1.59, "P": 3.37, "Si": 3.17}}, "run_times": ["r²SCAN+rVV10 relaxation, perturbation theory with a field and Allen–Feldman sums in our DFT code (99 atoms): 433 s on 16 vCPUs (AMD EPYC)."]}